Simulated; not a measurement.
{"formula": "Cs2CdH2Br6", "space_group": "C2/m", "property": "refractive index and optical absorption", "method": {"name": "r²SCAN+rVV10 by independent particles, moved to HSE06's gap, without excitons, local fields, phonons or spin–orbit coupling", "program": "dft", "known_error": "In our tests on 54 crystals with direct gaps over 1.2 eV, it missed the refractive index measured below the gap by 3% on average, while Abbe numbers were about a quarter too high, and absorption near the edge was often only half the measured."}, "notes": ["The onsets share the error of HSE06's gap. In our tests on 31 oxides and halides of Zn, Cd, Ga, In, Ge, Sn or Sb, HSE06's gap was nearly always narrower than the measured one, by 0.55 eV on average.", "The remaining notes are on the crystal's structure and ground state.", "The gap of a halide in r²SCAN+rVV10 is typically 25 to 35% too narrow, by our tests."], "structure": {"cell": {"a": 12.586, "b": 7.837, "c": 8.865, "beta": 130.21}, "sites": [["Cs", "4i", 0.2402, 0, 0.7291], ["Cd", "2a", 0, 0, 0], ["H", "4i", 0.3721, 0, 0.2463], ["Br", "4i", 0.3032, 0, 0.3283], ["Br", "8j", 0.0147, 0.24, 0.7957]], "relaxed_in": "r²SCAN+rVV10", "starting_structure": "a calculated one from the Alexandria database"}, "values": {"refractive_index_at_long_wavelengths": 1.8, "electronic_permittivity": 3.24, "refractive_index_at_589_nm": 1.84, "refractive_index_at_589_nm_by_polarisation": {"at 64° from a": 1.78, "along b": 1.86, "at 24° from c": 1.88}, "birefringence_at_long_wavelengths": 0.097, "birefringence_at_589_nm": 0.107, "abbe_number": 28, "onset_of_direct_absorption_at_1_per_μm_eV": 4.27, "onset_above_band_gap_eV": 0.45, "onset_of_direct_absorption_at_10_per_μm_eV": 4.96, "direct_absorption_at_589_nm_per_μm": 0, "efficiency_of_an_ideal_solar_cell_0.5_μm_thick_by_direct_absorption_percent": 0.0}, "ground_state": {"method": "r²SCAN+rVV10", "program": "dft", "energy_above_hull_meV_per_atom": 54, "magnetic_order": "none"}, "notes_on_the_results": {"notes": ["Every transition is moved up by 0.63 eV, which makes the least direct gap 3.92 eV, as in HSE06. The band gap in HSE06 is 3.82 eV, and without phonons nothing is absorbed between the two.", "The transition across r²SCAN+rVV10's least direct gap, at Γ, is forbidden or nearly so: its Kane energy 2|p|²/m is under 0.01 eV. The first transition at that point whose mean Kane energy is 1 eV or more lies 0.31 eV higher.", "Direct absorption that is under 1 per μm, but can still matter in a thick piece, begins at the least direct gap of 3.92 eV.", "Some polarisation reaches 1 per μm at 4.22 eV, and at 4.56 eV all of them do, a spread of 0.34 eV. The first polarisation lies along b and the last along c, 90° apart.", "Up to 11 eV, the mean ε₂, smoothed by 0.1 eV, has peaks of 2.7 at 6.9 eV, 3.9 at 8.5 eV and 3.7 at 9.6 eV."]}, "run_times": {"this_property": ["HSE06 single point with band energies (11 atoms, 16 k-points, bands at 4 k-points): 11 s on 16 vCPUs (Intel Xeon).", "r²SCAN+rVV10 single point with independent-particle optics (11 atoms, 48 k-points, 24-point k-mesh for the optics, 100 bands, k·p interpolation between the k-points): 60 s on 4 vCPUs (Intel Xeon).", "r²SCAN+rVV10 single point with independent-particle optics (11 atoms, 48 k-points, 1 k-point for the optics, 25 empty bands): 34 s on 4 vCPUs (Intel Xeon).", "Together these used 9.2 vCPU-minutes."]}}